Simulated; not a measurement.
{"formula": "BaBiBS4", "space_group": "C2/m", "property": "Seebeck coefficient against doping and temperature", "of": {"carriers": "holes"}, "method": {"name": "Boltzmann equation at a constant relaxation time, on HSE06's bands with spin–orbit coupling, as our own script fitted them to its levels and r²SCAN's", "program": "The DFT code and BoltzTraP2 26.3.1"}, "notes": ["BoltzTraP2 interpolated the bands from 398 k-points that symmetry leaves distinct, and misses further points near the edges by about 1 meV.", "Each mass is that of one parabolic band with as many holes and the same conductivity or Seebeck coefficient.", "The values without an axis are for grains of all orientations side by side. In so low a symmetry the axes are the conductivity's principal ones, which are found anew at each doping and temperature.", "While one sign of carrier conducts, the coefficient depends on how the relaxation time changes with energy, and not on its length. The second set of values has scattering in proportion to the density of states, which in doped crystals missed measurements by more, nearly always falling short, and sometimes had the wrong sign.", "The highest power factor is sought among the dopings of 10¹⁷ to 10²¹ per cm³ that give the coefficient the carriers' own sign, and leave the Fermi level within 0.5 eV of the gap.", "Doping only moves the Fermi level in the static crystal's bands, which is crude at 10²¹ per cm³. Phonon drag and polarons are left out, and whether the crystal can be so doped or so heated isn't calculated.", "The remaining notes are on the crystal's structure and ground state.", "Without spin–orbit coupling, the gap in r²SCAN of a compound of Pb, Bi or Po can be far wider than the real one, as it is in PbTe and Bi₂Te₃.", "With spin–orbit coupling a gap in r²SCAN is usually too narrow, so it needn't be nearer the real one than the gap without."], "caution": "Some of these results are doubtful; see the notes after them.", "values": {"net_doping_per_cm3": [1e+18, 1e+19, 1e+20, 1e+21], "seebeck_coefficient_microvolt_per_K": {"300 K": [518, 323, 146, 45], "600 K": [623, 426, 236, 86], "900 K": [686, 488, 294, 120]}, "seebeck_coefficient_with_scattering_by_density_of_states_microvolt_per_K": {"300 K": [453, 258, 88, -24], "600 K": [548, 351, 160, 5], "900 K": [610, 412, 217, 41]}, "seebeck_coefficient_by_axis_microvolt_per_K": {"best conducting": {"300 K": [517, 321, 144, 36], "600 K": [617, 420, 229, 74], "900 K": [676, 478, 282, 106]}, "second": {"300 K": [521, 325, 150, 50], "600 K": [629, 431, 241, 93], "900 K": [693, 495, 301, 128]}, "third": {"300 K": [517, 322, 149, 99], "600 K": [658, 461, 276, 144], "900 K": [741, 543, 349, 176]}}, "conductivity_over_relaxation_time_1e18_per_ohm_m_s": {"300 K": [0.032, 0.31, 2.8, 16], "600 K": [0.023, 0.22, 2.1, 13], "900 K": [0.015, 0.15, 1.5, 10]}, "conductivity_over_relaxation_time_by_axis_1e18_per_ohm_m_s": {"best conducting": {"300 K": [0.057, 0.57, 5.1, 26], "600 K": [0.04, 0.4, 3.7, 21], "900 K": [0.026, 0.26, 2.5, 17]}, "second": {"300 K": [0.033, 0.32, 3.0, 18], "600 K": [0.024, 0.24, 2.3, 15], "900 K": [0.017, 0.17, 1.6, 12]}, "third": {"300 K": [0.0044, 0.043, 0.39, 2.9], "600 K": [0.0035, 0.035, 0.33, 2.9], "900 K": [0.003, 0.03, 0.29, 2.6]}}, "fermi_level_below_the_valence_band_top_eV": {"300 K": [-0.09, -0.03, 0.05, 0.2], "600 K": [-0.25, -0.13, 0.0, 0.17], "900 K": [-0.45, -0.27, -0.09, 0.13]}, "conductivity_mass_in_electron_masses": {"300 K": [0.89, 0.9, 0.99, 1.8], "600 K": [1.2, 1.3, 1.3, 2.2], "900 K": [1.8, 1.8, 1.9, 2.7]}, "seebeck_mass_in_electron_masses": {"300 K": [1.2, 1.2, 1.3, 1.5], "600 K": [1.4, 1.4, 1.4, 1.5], "900 K": [1.5, 1.5, 1.5, 1.5]}, "highest_power_factor_over_relaxation_time_1e10_W_per_m_K2_s": {"300 K": 6.1, "600 K": 13, "900 K": 18}, "doping_at_that_power_factor_per_cm3": {"300 K": 1e+20, "600 K": 3e+20, "900 K": 4e+20}, "seebeck_coefficient_at_that_power_factor_microvolt_per_K": {"300 K": 139, "600 K": 163, "900 K": 179}, "gap_of_these_bands_eV": 2.46}, "structure": {"cell": {"a": 15.173, "b": 6.269, "c": 7.676, "beta": 101.29}, "sites": [["Ba", "4i", 0.1805, 0, 0.1905], ["Bi", "4i", 0.4515, 0, 0.2419], ["B", "4i", 0.1041, 0, 0.656], ["S", "4i", 0.0348, 0, 0.82], ["S", "4i", 0.3397, 0, 0.9546], ["S", "8j", 0.1395, 0.2477, 0.5708]], "relaxed_in": "r²SCAN", "starting_structure": "a measured one from the Crystallography Open Database"}, "ground_state": {"method": "r²SCAN", "program": "dft", "energy_above_hull_meV_per_atom": 0, "magnetic_order": "none"}, "notes_on_the_results": {"notes": ["The bands are r²SCAN's, corrected by a fit to HSE06's own levels at 36 k-points. Near the edges the fit misses a point that is left out of it by about 5 meV, on average.", "The bands have a gap of 2.46 eV, against a gap of 2.02 eV in r²SCAN with spin–orbit coupling.", "Within 0.3 eV of their top, the valence bands have maxima at the zone-boundary point k = (1, 0, 0) (one valley). Here k is in the reciprocal axes of the conventional cell. Valleys with a barrier of under 15 meV between them count as one."], "on_the_method": {"known_error": "In our only tests with gaps over 1 eV in r²SCAN, on three oxides and TiCoSb, whose gaps reach 2.2 eV, it fell short of all 14 measured coefficients, typically by a third."}}, "run_times": {"this_property": ["r²SCAN+SOC single point with band energies, 7 runs (14 atoms, 30 k-points): from 17 s (bands at 6 k-points) to 56 s (bands at 115 k-points) on 16 vCPUs (AMD EPYC), summing to 4.5 min.", "Gaussian-process model of a hybrid's correction to the bands, 3 runs: 2 s each on 4 vCPUs (AMD EPYC), summing to 6 s.", "HSE06+SOC single point with band energies, 2 runs (14 atoms, 15 k-points, light settings): 2.7 min (bands at 12 k-points) and 3.0 min (bands at 18 k-points) on 16 vCPUs (AMD EPYC).", "BoltzTraP2, band interpolation and Boltzmann transport (14 atoms, 12 bands, 398 irreducible k-points): 5 s on 4 vCPUs (AMD EPYC).", "BoltzTraP2, band interpolation and search for valleys (14 atoms, 12 bands, 398 irreducible k-points): 3 s on 4 vCPUs (AMD EPYC).", "Together these used 2.8 vCPU-hours."]}}